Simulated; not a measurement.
{"formula": "Ba2Sr2Ca15", "space_group": "R-3m", "property": "orbital make-up of the electronic states", "method": {"name": "r²SCAN, with Löwdin's projections of the states", "program": "our DFT code", "known_error": "In our tests on 61 crystals, our DFT code and VASP agreed within 0.05 eV on a centre and 1 point on a share nine times in ten, but another choice of orbitals often changes a share by 10 to 60% of itself, and typically moves a centre by 0.1 eV, or by 0.3 for an early metal's d and 0.7 for a metal's p."}, "notes": ["Our DFT code projects the states on free atoms' orbitals, made orthogonal by Löwdin's method, and our own script averages over energy, so counts and shares are approximate."], "caution": "Some of these results are doubtful; see the notes after them.", "values": {"filled_shells": null, "shares_at_the_fermi_level_percent": null}, "structure": {"cell": {"a": 13.026, "c": 19.313}, "sites": [["Ba", "6c", 0, 0, 0.3354], ["Sr", "6c", 0, 0, 0.0997], ["Ca", "9d", 0.5, 0, 0.5], ["Ca", "18f", 0.3011, 0, 0], ["Ca", "18h", 0.1635, 0.8365, 0.485]], "relaxed_in": "r²SCAN", "starting_structure": "a calculated one from the Alexandria database"}, "ground_state": {"method": "r²SCAN", "program": "our DFT code", "energy_above_hull_meV_per_atom": 75, "magnetic_order": "ferromagnetic", "kind_of_order_is_decided_in_this_method": false}, "notes_on_the_results": {"notes": ["A run for this analysis departs from the ground state's: a moment differs by 0.69 μB. So one of the two isn't converged, or they are in different states. For that reason its figures, which follow, don't count as the crystal's values. Filled states per atom, of the shells that this analysis covers, with their centre, and in brackets their mean energies around the 10% and the 90% mark: Ba 5p, 6.0 electrons at −14.91 eV (−14.93 to −14.89). Energies are from the Fermi level, and states are counted down to −17 eV. A shell may have gaps between its marks, and a little weight in a distant band can pull either one far out.", "A run for this analysis departs from the ground state's: a moment differs by 0.69 μB. So one of the two isn't converged, or they are in different states. For that reason its figures, which follow, don't count as the crystal's values. States at the Fermi level, per eV and per atom of each element: Ba 5d 0.999, Sr 4d 0.931 and Ca 3d 0.648. So the states there are 10% Ba 5d, 9% Sr 4d, 48% Ca 3d and 33% in other orbitals. The d shells of Ba, Sr and Ca are wide enough to take in part of their neighbours' states, so their shares can be too high. All the states, of both spins, per eV and atom: 1.059 at the Fermi level. Below it they average 0.933 over 0.3 eV and 0.794 over 1.5 eV, and above it 1.843 and 1.838. Within 1.5 eV of the Fermi level, and averaged over about 0.1 eV, that density is highest (2.10) at +1.00 eV. It is lowest (0.59) at −1.40 eV.", "The remaining notes are on the crystal's structure and ground state.", "The magnetic order is undecided, since no order with opposed spins was tried. DFT often gives a metal weak moments that the real one lacks, so this one's may not be real."]}, "run_times": {"this_property": ["Our DFT code, r²SCAN single point with density of states, 8 runs (19 atoms, 7×7×7 k-mesh for the density of states, spin-polarised): from 2.9 min (4×4×4 k-mesh) to 25 min (6×6×6 k-mesh) on 16 vCPUs, summing to 94 min.", "Of these, the runs added for the analysis of the shells (methods run: r²SCAN) used 13 vCPU-hours.", "Of these, the runs added for the analysis of the Fermi level (methods run: r²SCAN) used 12 vCPU-hours.", "A calculation may also rest on runs that weren't added for it."]}}